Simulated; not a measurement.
{"material": "amorphous SiO₂/largely crystalline HfO₂ with an oxide layer of 50% Ta and 50% Zr, at 10.9×10¹⁴ cations/cm²", "family": "thinner and thicker dipole layers between amorphous silica and largely crystalline hafnia", "design": {"dopant": "Ta", "codopant": "Zr", "share": 50, "cations": 12}, "added_cations_1e14_per_cm2": {"Ta": 5.44, "Zr": 5.44}, "method": "Learned potentials made this structure. NEP89 quenched the two films, and PET-MAD relaxed them, and then, with every mass set to 25 u, melted the middle of the stack at 5000 K, held it at 3200 K for 4.5 ps, cooled it to 1400 K in 9 ps and then to 100 K, and relaxed it. r²SCAN at 500 eV (PAW, Γ point, dipole correction) then relaxed it for up to 12 steps, towards 0.12 eV/Å. Atoms tagged 0 stayed where the potentials put them, and those tagged 2 moved as one body. The undoped stacks' and crystalline oxides' values were calculated beforehand in the DFT code, with the same PAW files. A threshold shift is the vacuum step of a blank, which is the same stack with a layer of HfO₂, less this stack's. The blank's layer has as many cations as this one. What HSE06 adds to the blank is taken from a blank with eight. No cell was tested for whether bonds still join the silica to the hafnia.", "check_against_measurements": "At this dose the method failed its check. With La, Al and Y, mean shifts from the blank were 0.37 V off, where predicting no shift gives 0.29, though the three came out in the measured order. From the stack with no layer, which wasn't the check's zero, they were 0.20 V off. The measured values were interpolated or scaled from other doses, and the other elements and quantities are unchecked at this one. Measured with Ta alone, in other stacks: about +0.1 V from a cap of unknown dose (Sato et al., VLSI Symposium 2008). No measured shift was compared for Zr.", "limits": "There is no silicon channel, gate metal or fixed charge, and the layer was put at the interface by hand. The potentials have no explicit long-range electrostatics. PET-MAD's energies favour large dipoles more than r²SCAN's do, so it probably exaggerates differences between layers. The slab's free faces can set its gap. The melt's height is fixed by an assumed volume for each oxide, which the added thickness mostly repeats.", "note": "This is one small glass. Its step scatters from glass to glass by 0.6 to 1.2 V, depending on the layer, so only the mean of many is a prediction. A state's shares are as the DFT code divides it among the atoms, and another division would give other shares.", "zero_of_the_shifts": "The blank only adds HfO₂ to HfO₂, which should shift nothing, yet its vacuum step lies 0.41 ± 0.05 V from that of the stack with no layer, for an unknown cause. So the zero of these shifts is unsure by about that much, and those from the blank were mostly more negative than the measured ones. This layer's mean shift is negative from the blank and positive from the stack with no layer, so the calculation doesn't show which way it moves a threshold.", "threshold_shift_of_all_cells_V": {"mean": -0.177, "standard_error": 0.065, "cells": 128, "mean_from_the_stack_with_no_layer": 0.232}, "r2SCAN": {"vacuum_step_hafnia_less_silica_eV": -0.729, "slab_gap_eV": 3.566, "highest_filled_state_shares": {"O": 0.95, "Si": 0.0, "Hf": 0.03, "Ta": 0.02, "Zr": 0.0}, "lowest_empty_state_shares": {"O": 0.36, "Si": 0.01, "Hf": 0.21, "Ta": 0.23, "Zr": 0.2}, "threshold_shift_V": -2.062, "largest_force_left_eV_per_angstrom": 0.11, "dopants": {"Ta": {"effective_coordination_number": 5.15, "oxygen_bond_angstrom": 1.957, "share_of_its_oxygens_on_Si": 0.17, "share_of_its_oxygens_on_Hf": 0.53}, "Zr": {"effective_coordination_number": 5.11, "oxygen_bond_angstrom": 2.085, "share_of_its_oxygens_on_Si": 0.27, "share_of_its_oxygens_on_Hf": 0.38}}, "Si_O_Si_bridges": 42, "oxygens_on_one_Si": 11, "O_O_bonds": 0}, "structure_from_the_learned_potentials": {"cell_angstrom": [10.5, 10.5, 31.0], "elements": "O O O O O O Si O O O O Si O Si O O O O O O Si Si O O O Si O O Si Si O O Si O O O Si Si O O O Si O Si O Si O O O O O Si Si Si O O Si Si O Si O Si O Si O O O Si O O O Si O Hf Hf O O Hf O Hf Hf O O Hf O O Hf O O O O O Hf Hf Hf O O O O O O Hf O Hf O O O Hf O Hf O Hf Hf Hf O O Hf O O O O O O Hf O O O O O O O O Hf O O O Hf Hf O O Hf Hf O O O O Ta O Zr Zr O O O Ta O Ta O O O Ta O O Zr O Zr O O Ta O Ta O O O Zr O O O O O Zr O O O", "tags": "011100101001001010101011100101000010110010110100011001110010010011011101122211221122222221111111222122221222111221111121211112221121122121222111111111111111111111111111111111111111111", "positions_angstrom": [[5.513, 0.102, 5.565], [9.524, 0.55, 9.688], [9.292, 4.609, 11.58], [5.938, 6.812, 10.368], [1.048, 9.253, 6.328], [4.401, 6.578, 8.453], [4.359, 3.503, 9.698], [0.268, 1.223, 5.523], [8.681, 10.199, 11.961], [9.171, 1.807, 7.51], [7.974, 6.078, 5.395], [8.074, 3.553, 11.92], [6.774, 4.021, 6.374], [9.333, 6.546, 8.137], [8.065, 2.192, 11.036], [2.059, 8.61, 8.642], [7.829, 6.7, 11.952], [5.366, 3.629, 8.455], [9.402, 6.53, 9.748], [2.837, 3.448, 9.015], [5.027, 7.7, 9.409], [8.251, 4.642, 6.174], [4.092, 4.6, 10.96], [6.727, 4.387, 11.476], [8.142, 2.986, 13.466], [6.03, 10.327, 8.579], [4.247, 4.987, 6.411], [6.78, 0.135, 10.008], [10.263, 1.562, 8.662], [2.518, 9.25, 10.078], [8.074, 7.434, 7.582], [4.642, 2.486, 6.156], [9.298, 1.867, 5.889], [9.106, 3.44, 5.452], [4.017, 0.706, 12.706], [2.879, 0.58, 6.064], [8.224, 0.607, 10.693], [2.719, 4.438, 11.818], [4.71, 0.629, 8.038], [7.489, 8.835, 5.468], [1.415, 3.479, 15.26], [4.408, 0.924, 6.448], [1.393, 9.143, 11.218], [1.298, 4.933, 14.554], [7.22, 0.104, 7.525], [6.053, 6.319, 14.438], [5.75, 8.758, 8.341], [9.016, 5.047, 7.563], [2.831, 7.26, 6.507], [2.358, 2.684, 11.445], [2.885, 0.355, 10.214], [1.318, 0.357, 6.444], [1.547, 7.996, 7.234], [1.588, 3.422, 10.016], [10.227, 7.291, 12.163], [1.493, 4.834, 10.805], [7.268, 7.373, 6.149], [4.265, 6.544, 6.831], [5.427, 6.162, 12.931], [5.257, 3.793, 6.842], [1.049, 0.831, 7.981], [6.417, 5.99, 11.665], [5.643, 7.14, 6.188], [7.098, 10.354, 5.913], [4.707, 2.16, 10.53], [3.942, 8.485, 10.334], [0.276, 7.023, 7.517], [3.566, 1.315, 11.323], [2.423, 4.828, 13.297], [0.228, 2.879, 9.464], [8.124, 0.929, 5.251], [9.272, 6.261, 11.372], [4.796, 6.269, 15.455], [0.425, 1.895, 25.318], [0.426, 7.15, 25.316], [5.678, 3.048, 25.74], [9.269, 7.616, 15.614], [5.847, 2.476, 16.833], [9.179, 8.3, 25.741], [9.176, 9.735, 24.212], [7.321, 0.298, 21.572], [9.196, 10.095, 22.052], [2.17, 8.298, 25.742], [7.425, 7.151, 25.321], [7.425, 0.646, 23.732], [3.924, 0.646, 23.729], [2.175, 4.484, 24.219], [5.676, 8.299, 25.749], [9.176, 5.857, 25.69], [4.486, 0.854, 16.975], [4.786, 9.7, 19.675], [4.031, 4.283, 20.246], [5.826, 8.037, 18.972], [8.003, 5.594, 18.005], [6.091, 3.254, 20.642], [9.044, 7.313, 21.486], [7.429, 3.372, 23.925], [3.925, 5.897, 23.734], [0.428, 5.889, 23.737], [9.973, 10.435, 19.516], [0.427, 3.363, 23.927], [3.925, 7.148, 25.321], [5.672, 0.608, 25.686], [2.174, 9.733, 24.211], [2.646, 5.66, 17.903], [0.425, 8.613, 23.918], [2.178, 5.856, 25.691], [5.677, 4.488, 24.215], [5.543, 3.008, 18.774], [0.511, 0.222, 21.281], [1.384, 8.25, 17.308], [5.675, 9.736, 24.217], [9.179, 4.486, 24.218], [7.372, 6.162, 21.453], [5.497, 7.006, 21.024], [9.289, 4.782, 22.083], [1.25, 6.796, 18.868], [7.658, 4.64, 20.009], [2.173, 3.045, 25.747], [6.239, 9.208, 17.387], [3.926, 3.371, 23.93], [7.509, 1.216, 16.829], [7.86, 2.173, 20.938], [3.841, 5.789, 21.578], [5.807, 4.662, 22.088], [9.174, 0.605, 25.685], [3.926, 8.619, 23.932], [0.425, 0.639, 23.733], [2.212, 9.926, 22.103], [5.676, 9.722, 22.147], [7.424, 5.898, 23.737], [0.363, 2.136, 21.199], [3.988, 0.083, 21.337], [9.176, 3.047, 25.744], [5.674, 5.857, 25.689], [3.876, 8.005, 18.081], [7.426, 1.902, 25.314], [0.422, 6.224, 21.684], [7.424, 8.62, 23.93], [2.174, 0.603, 25.683], [3.924, 1.898, 25.315], [9.6, 3.432, 20.472], [2.426, 6.789, 20.565], [0.307, 5.161, 19.972], [6.731, 7.766, 14.529], [7.58, 7.113, 19.532], [8.76, 4.284, 15.27], [7.466, 9.502, 20.026], [3.276, 7.277, 16.186], [7.761, 1.186, 14.676], [5.539, 5.876, 18.431], [2.652, 1.181, 14.991], [9.526, 2.682, 18.635], [4.206, 4.639, 18.321], [5.844, 2.022, 14.84], [10.488, 8.866, 16.044], [9.728, 6.979, 18.495], [8.908, 10.042, 15.231], [7.224, 7.014, 16.978], [0.891, 1.642, 15.024], [7.3, 3.977, 16.806], [9.408, 2.378, 15.608], [3.5, 10.05, 18.118], [2.071, 4.939, 22.204], [10.469, 9.251, 12.559], [5.323, 1.587, 21.33], [1.76, 6.252, 15.317], [9.158, 8.497, 19.616], [6.44, 10.124, 14.846], [7.461, 8.71, 16.003], [0.513, 0.449, 16.584], [0.281, 0.959, 13.445], [8.987, 9.272, 17.622], [4.459, 0.331, 14.763], [0.476, 8.192, 20.327], [7.276, 5.25, 14.568], [10.213, 4.934, 14.156], [2.575, 0.38, 19.709], [9.524, 5.091, 16.737], [9.327, 0.981, 17.706], [0.828, 8.998, 14.386], [3.645, 9.131, 15.584], [4.267, 3.744, 16.707]]}, "structure_after_r2SCAN": {"cell_angstrom": [10.5, 10.5, 31.0], "elements": "O O O O O O Si O O O O Si O Si O O O O O O Si Si O O O Si O O Si Si O O Si O O O Si Si O O O Si O Si O Si O O O O O Si Si Si O O Si Si O Si O Si O Si O O O Si O O O Si O Hf Hf O O Hf O Hf Hf O O Hf O O Hf O O O O O Hf Hf Hf O O O O O O Hf O Hf O O O Hf O Hf O Hf Hf Hf O O Hf O O O O O O Hf O O O O O O O O Hf O O O Hf Hf O O Hf Hf O O O O Ta O Zr Zr O O O Ta O Ta O O O Ta O O Zr O Zr O O Ta O Ta O O O Zr O O O O O Zr O O O", "tags": "011100101001001010101011100101000010110010110100011001110010010011011101122211221122222221111111222122221222111221111121211112221121122121222111111111111111111111111111111111111111111", "positions_angstrom": [[5.513, 0.102, 5.565], [9.532, 0.526, 9.702], [9.34, 4.711, 11.43], [5.964, 6.883, 10.308], [1.048, 9.253, 6.328], [4.401, 6.578, 8.453], [4.363, 3.505, 9.683], [0.268, 1.223, 5.523], [8.517, 10.601, 12.099], [9.171, 1.807, 7.51], [7.974, 6.078, 5.395], [8.13, 3.639, 11.67], [6.774, 4.021, 6.374], [9.333, 6.546, 8.137], [8.086, 2.363, 10.674], [2.059, 8.61, 8.642], [7.83, 6.746, 11.884], [5.366, 3.629, 8.455], [9.43, 6.639, 9.723], [2.837, 3.448, 9.015], [4.995, 7.731, 9.394], [8.251, 4.642, 6.174], [4.138, 4.615, 10.912], [6.77, 4.447, 11.263], [8.256, 2.976, 13.155], [6.03, 10.327, 8.579], [4.247, 4.987, 6.411], [6.769, 0.164, 10.002], [10.263, 1.562, 8.662], [2.492, 9.278, 10.065], [8.074, 7.434, 7.582], [4.642, 2.486, 6.156], [9.298, 1.867, 5.889], [9.106, 3.44, 5.452], [4.072, 0.591, 12.552], [2.879, 0.58, 6.064], [8.187, 0.75, 10.633], [2.791, 4.444, 11.792], [4.71, 0.629, 8.038], [7.489, 8.835, 5.468], [1.492, 3.49, 15.203], [4.408, 0.924, 6.448], [1.359, 9.214, 11.189], [1.39, 4.938, 14.464], [7.22, 0.104, 7.525], [6.168, 6.252, 14.266], [5.75, 8.758, 8.341], [9.016, 5.047, 7.563], [2.831, 7.26, 6.507], [2.398, 2.679, 11.433], [2.862, 0.385, 10.12], [1.318, 0.357, 6.444], [1.547, 7.996, 7.234], [1.599, 3.422, 10.029], [10.183, 7.435, 12.138], [1.536, 4.835, 10.816], [7.268, 7.373, 6.149], [4.265, 6.544, 6.831], [5.431, 6.095, 12.808], [5.257, 3.793, 6.842], [1.049, 0.831, 7.981], [6.441, 6.016, 11.557], [5.643, 7.14, 6.188], [7.098, 10.354, 5.913], [4.722, 2.157, 10.494], [3.918, 8.511, 10.329], [0.276, 7.023, 7.517], [3.571, 1.298, 11.242], [2.584, 4.822, 13.28], [0.244, 2.872, 9.468], [8.124, 0.929, 5.251], [9.292, 6.365, 11.334], [4.942, 6.262, 15.324], [0.585, 1.867, 24.958], [0.586, 7.122, 24.956], [5.838, 3.02, 25.379], [9.524, 7.551, 15.224], [6.077, 2.4, 16.485], [9.339, 8.271, 25.38], [9.336, 9.706, 23.852], [7.484, 0.294, 21.232], [9.35, 10.06, 21.68], [2.33, 8.269, 25.382], [7.585, 7.123, 24.961], [7.585, 0.617, 23.371], [4.085, 0.617, 23.369], [2.336, 4.456, 23.859], [5.836, 8.271, 25.388], [9.336, 5.829, 25.329], [4.69, 0.841, 16.693], [4.944, 9.819, 19.318], [4.228, 4.283, 19.865], [5.933, 8.077, 18.798], [8.213, 5.561, 17.68], [6.269, 3.24, 20.284], [9.192, 7.288, 21.122], [7.589, 3.344, 23.564], [4.085, 5.868, 23.374], [0.589, 5.86, 23.376], [10.069, 10.381, 19.159], [0.587, 3.334, 23.567], [4.085, 7.119, 24.96], [5.833, 0.579, 25.326], [2.334, 9.704, 23.851], [2.869, 5.668, 17.615], [0.585, 8.584, 23.558], [2.338, 5.827, 25.33], [5.837, 4.46, 23.855], [5.746, 2.988, 18.417], [0.692, 0.155, 20.891], [1.579, 8.276, 17.091], [5.835, 9.708, 23.857], [9.339, 4.458, 23.858], [7.536, 6.126, 21.11], [5.647, 6.993, 20.7], [9.444, 4.763, 21.731], [1.447, 6.777, 18.586], [7.828, 4.628, 19.683], [2.334, 3.016, 25.387], [6.41, 8.976, 17.068], [4.086, 3.342, 23.57], [7.669, 1.069, 16.504], [8.031, 2.159, 20.597], [3.99, 5.734, 21.238], [5.962, 4.646, 21.733], [9.334, 0.577, 25.324], [4.086, 8.591, 23.571], [0.585, 0.61, 23.373], [2.382, 9.896, 21.758], [5.82, 9.722, 21.78], [7.584, 5.87, 23.376], [0.527, 2.073, 20.815], [4.137, 0.123, 21.01], [9.336, 3.019, 25.384], [5.834, 5.829, 25.329], [3.992, 8.001, 17.915], [7.586, 1.873, 24.954], [0.585, 6.21, 21.353], [7.585, 8.591, 23.57], [2.334, 0.574, 25.323], [4.085, 1.869, 24.955], [9.775, 3.393, 20.138], [2.563, 6.793, 20.299], [0.463, 5.152, 19.632], [6.838, 7.709, 14.217], [7.731, 7.103, 19.159], [8.887, 4.203, 14.99], [7.588, 9.468, 19.685], [3.418, 7.27, 16.007], [7.951, 1.042, 14.157], [5.752, 5.899, 18.071], [2.826, 1.239, 14.783], [9.639, 2.692, 18.294], [4.458, 4.624, 17.936], [6.045, 1.938, 14.498], [10.665, 8.794, 15.808], [9.92, 6.986, 18.163], [9.116, 9.902, 14.707], [7.556, 6.856, 16.483], [1.062, 1.653, 14.81], [7.504, 3.909, 16.513], [9.489, 2.293, 15.246], [3.602, 10.041, 17.783], [2.233, 4.879, 21.836], [10.479, 9.387, 12.595], [5.491, 1.605, 21.011], [1.819, 6.293, 15.198], [9.303, 8.457, 19.304], [6.584, 10.049, 14.562], [7.641, 8.624, 15.667], [0.636, 0.439, 16.3], [0.465, 1.011, 13.193], [9.143, 9.244, 17.202], [4.625, 0.283, 14.555], [0.624, 8.196, 20.03], [7.368, 5.158, 14.291], [10.368, 4.888, 13.896], [2.654, 0.356, 19.384], [9.731, 4.999, 16.432], [9.442, 0.973, 17.398], [1.114, 9.055, 14.198], [3.754, 9.178, 15.516], [4.515, 3.714, 16.332]]}, "run_times": ["melt and quench of 2 cells with the learned potential PET-MAD, 64 runs (183 atoms): 2,191 to 5,471 s each on 4 vCPUs (AMD EPYC, Intel Xeon).", "r²SCAN relaxation, 128 runs (183 atoms): 156 to 1,100 s each on 16 vCPUs (AMD EPYC, Intel Xeon).", "HSE06 single point, 4 runs (183 atoms): 549 to 808 s each on 16 vCPUs (AMD EPYC)."]}